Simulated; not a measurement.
{"formula": "CsAuSe3", "space_group": "C2/c", "property": "large polarons", "method": {"name": "r²SCAN+rVV10, by Fröhlich's model and Feynman's solution of it, from the band masses, the Born charges and the vibrations at Γ, with the response to a field in r²SCAN", "program": "dft", "known_error": "In our tests on six simple semiconductors and halides, the electrons' coupling lay within 20% of the value that follows from measurements in five (listed by Devreese, arXiv:cond-mat/0004497) and was half of it in CuCl (whose measured phonon we took from memory), and holes, edges of d or f bands and compounds of Pb, Bi or Po weren't tested."}, "notes": ["Spin–orbit coupling is left out. Where an edge is made of the levels of Au or Se, other than s levels, it can change that carrier's mass severalfold, and the other values change with the mass.", "Masses are in electron masses, at the polar phonons' energy from each band edge, and α is the Fröhlich coupling. The model leaves out short-range forces, which can trap a carrier whatever its α.", "Here k is in the reciprocal vectors of the cell that is given.", "The remaining notes are on the crystal's structure and ground state.", "The gap in r²SCAN+rVV10 is typically 20 to 30% too narrow, by our tests."], "caution": "Some of these results are doubtful; see the notes after them.", "values": {"electron_frohlich_coupling": null, "electron_polaron_binding_meV": null, "electron_polaron_mass_m_e": null, "hole_frohlich_coupling": null, "hole_polaron_binding_meV": null, "hole_polaron_mass_m_e": null, "mean_longitudinal_polar_phonon_meV": null}, "structure": {"cell": {"a": 6.519, "b": 13.524, "c": 7.576, "beta": 111.72}, "sites": [["Cs", "4e", 0, 0.1518, 0.25], ["Au", "4e", 0, 0.4259, 0.25], ["Se", "4e", 0, 0.8035, 0.25], ["Se", "8f", 0.2181, 0.4133, 0.0526]], "relaxed_in": "r²SCAN+rVV10", "starting_structure": "a measured one from the Crystallography Open Database"}, "ground_state": {"method": "r²SCAN+rVV10", "program": "dft", "energy_above_hull_meV_per_atom": 7, "magnetic_order": "none"}, "notes_on_the_results": {"notes": ["A polar vibration is so soft that the coupling depends on small errors in the forces. The lowest polar one lies at 36 cm⁻¹, and its kinetic energy is 72% Cs, 16% Se and 13% Au. Adding (2.5 meV)² to the square of each vibration's energy changes the coupling by more than our limit of 8%.", "ε∞ is 6.65 and ε₀ is 9.24, and 1/ε∞ − 1/ε₀, as a mean over directions, is 0.0408. The longitudinal polar modes that screen most lie between 5 and 15 meV. One mean stands for them only roughly. Of all this, only ε∞ counts as a value.", "Electrons, at the zone-boundary point k = (0, 1, 0): the conductivity mass is 0.35, and α uses ⟨√m⟩² = 0.36. Summed over the polar modes, α is 0.99, and with a mean phonon of 9 meV the length √(ħ/2mω) is 34.8 Å. The polaron is bound by 8.7 meV, and its mass is 0.42. None of these numbers for the electrons counts as a value, since they rest on that soft vibration.", "Holes, at a point near k = (0.4, 1, −0.37): the conductivity mass is 0.63, and α uses ⟨√m⟩² = 0.65. Summed over the polar modes, α is 1.32, and with a mean phonon of 9 meV the length √(ħ/2mω) is 25.9 Å. The polaron is bound by 11.7 meV, and its mass is 0.82. None of these numbers for the holes counts as a value, since they rest on that soft vibration.", "The lowest vibration at Γ, at 18 cm⁻¹, is too near zero to tell whether the crystal would distort.", "With so narrow a calculated gap, ε∞ and a light band's mass can be far off, and the polarons' values with them."]}, "run_times": {"this_property": ["r²SCAN+rVV10 finite-difference Γ-point phonons with their ground state (10 atoms, 80 k-points): 1.7 min on 16 vCPUs (AMD EPYC).", "r²SCAN DFPT permittivity and Born charges with their ground state (10 atoms, 80 k-points, further k-points of its own for the field's response): 64 s on 16 vCPUs (AMD EPYC).", "r²SCAN+rVV10 single point with band energies, 2 runs (10 atoms, 36 k-points): 13 s (bands at 105 k-points) and 13 s (bands at 197 k-points) on 16 vCPUs (AMD EPYC).", "r²SCAN+rVV10 single point with band energies (10 atoms, 36 k-points, bands at 1 k-point): 8 s on 4 vCPUs (Intel Xeon).", "Together these used 52 vCPU-minutes."]}}